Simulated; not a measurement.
{"formula": "CdZnO2", "space_group": "Pc", "property": "effective masses", "method": {"name": "r²SCAN without spin–orbit coupling or phonons, as the bare bands' conductivity masses, averaged over each edge's carriers at 300 K", "program": "The DFT code and BoltzTraP2 26.3.1"}, "notes": ["A carrier's mass is the harmonic mean over directions.", "The distance to the next band is the least at one k-point, among the states within 0.1 eV of the edge.", "Values are capped at 50 mₑ. A heavier mass is only rough, and the interpolation's noise can make it far too light.", "Coordinates of k are in the reciprocal axes of the conventional cell.", "The remaining notes are on the crystal's structure and ground state.", "The gap of an oxide of Zn, Cd, In or tetravalent Sn in r²SCAN is often half the real one."], "caution": "Some of these results are doubtful; see the notes after them.", "values": {"electron_mass_mₑ": 0.16, "electron_masses_by_direction_mₑ": {"at 21° from a": 0.14, "across that direction": 0.17}, "electron_density_of_states_mass_mₑ": 0.15, "effective_density_of_conduction_states_at_300_K_per_cm3": 1.5e+18, "conduction_bottom_at": "Γ", "distance_to_the_next_conduction_band_eV": 4.51, "hole_mass_mₑ": 1.5, "hole_masses_by_direction_mₑ": {"along c": 0.84, "along b": 1.3, "along a": "over 50"}, "hole_density_of_states_mass_mₑ": 4.6, "effective_density_of_valence_states_at_300_K_per_cm3": 2.5e+20, "valence_top_at": "zone-boundary point k = (0.5, 0.5, 0)", "distance_to_the_next_valence_band_eV": 0.14}, "structure": {"cell": {"a": 5.334, "b": 3.115, "c": 6.065, "beta": 90.96}, "sites": [["Cd", "2a", 0, 0.0011, 0], ["Zn", "2a", 0.4895, 0.3373, 0.2784], ["O", "2a", 0.1266, 0.4772, 0.2512], ["O", "2a", 0.5916, 0.1712, 0.9714]], "relaxed_in": "r²SCAN", "starting_structure": "a calculated one from the Alexandria database"}, "ground_state": {"method": "r²SCAN", "program": "dft", "energy_above_hull_meV_per_atom": 102, "magnetic_order": "none"}, "notes_on_the_results": {"notes": ["Holes, whose edge lies at the zone-boundary point k = (0.5, 0.5, 0): 0.84 mₑ along c, 1.28 along b and 200 along a, with a harmonic mean of 1.52. Their density-of-states mass, with all bands and valleys, is 4.59 mₑ. At the edge's own wavevector, the next band lies 0.52 eV lower. Among the states within 0.1 eV of the edge, that vertical distance falls to about 0.14 eV.", "The gap of these bands, 0.47 eV, is well under HSE06's with spin–orbit coupling, 1.38, so a light band's mass is probably too light.", "The remaining notes are on the crystal's structure and ground state.", "Another structure of this formula, one from Alexandria in space group Pna2_1, lies 61 meV per atom below the crystal."], "on_the_method": {"known_error": "These bands' gap is far from HSE06's, which our tests don't cover, and a light band's mass can then be off by a factor of two or more."}}, "run_times": {"this_property": ["r²SCAN single point with band energies, 2 runs (8 atoms, 216 k-points): 11 s (bands at 1 k-point) and 19 s (bands at 143 k-points) on 4 vCPUs.", "r²SCAN single point with band energies, 4 runs (8 atoms, 216 k-points): from 7 s (bands at 320 k-points) to 12 s (bands at 256 k-points) on 16 vCPUs (AMD EPYC), summing to 38 s.", "BoltzTraP2, band interpolation and Boltzmann transport (8 atoms, 4 bands, 654 irreducible k-points): 10 s on 4 vCPUs (Intel Xeon).", "Together these used 13 vCPU-minutes."]}}